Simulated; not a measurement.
{"formula": "C17H19NO2S", "space_group": "Cc", "property": "orbital make-up of the electronic states", "method": {"name": "r²SCAN+rVV10, with Löwdin's projections of the states", "program": "our DFT code", "known_error": "In our tests on 61 crystals, our DFT code and VASP agreed within 0.05 eV on a centre and 1 point on a share nine times in ten, but another choice of orbitals often changes a share by 10 to 60% of itself, and typically moves a centre by 0.1 eV, or by 0.3 for an early metal's d and 0.7 for a metal's p."}, "notes": ["Our DFT code projects the states on free atoms' orbitals, made orthogonal by Löwdin's method, and our own script averages over energy, so counts and shares are approximate.", "A shell's centre is the mean energy of the middle 80% of its filled states, over all its element's atoms, and its marks are the means around their 10% and 90% points. Its count includes its share of the bonds, so a formally empty shell has one too.", "What a shell has below the lowest energy that is counted, as in the 2s bands of N, O and F, is left out, so its count can be short.", "Energies are from the valence-band top, and states are counted down to −12 eV. A shell may have gaps between its marks, so its centre is a mean and needn't be a level. Weight in a distant band can pull a mark far out, and the centre too.", "The shares of the highest filled and the lowest empty state are means over any states that are degenerate with them. Those within 0.3 eV can differ, since a flatter band nearby can outweigh that state.", "The rest of the states lies in shells that aren't named, such as most elements' outer s, or in no orbital, as between the atoms.", "The remaining notes are on the crystal's structure and ground state.", "In a crystal of molecules, the gap in r²SCAN+rVV10 was typically 35 to 45% narrower than by G₀W₀ in our tests."], "values": {"filled_shells": {"C 2p": {"electrons_per_atom": 2.8, "centre_eV": -4.85, "lower_mark_eV": -9.1, "upper_mark_eV": -1.5}, "H 1s": {"electrons_per_atom": 0.7, "centre_eV": -5.61, "lower_mark_eV": -9.8, "upper_mark_eV": -2.8}, "O 2p": {"electrons_per_atom": 4.7, "centre_eV": -2.59, "lower_mark_eV": -6.5, "upper_mark_eV": -0.4}, "N 2p": {"electrons_per_atom": 3.7, "centre_eV": -6.69, "lower_mark_eV": -9.7, "upper_mark_eV": -2.6}, "S 3p": {"electrons_per_atom": 3.8, "centre_eV": -3.27, "lower_mark_eV": -7.2, "upper_mark_eV": -0.4}}, "shares_within_0.3_eV_of_the_valence_band_top_percent": {"C 2p": 76, "O 2p": 18, "H 1s": 2, "N 2p": 2, "S 3p": 2, "the rest": 1}, "shares_within_0.3_eV_of_the_conduction_band_bottom_percent": {"C 2p": 87, "S 3p": 6, "H 1s": 2, "the rest": 5}, "shares_of_the_highest_filled_state_percent": {"C 2p": 91, "S 3p": 3, "O 2p": 2, "H 1s": 2, "N 2p": 1, "the rest": 1}, "shares_of_the_lowest_empty_state_percent": {"C 2p": 86, "S 3p": 7, "H 1s": 2, "the rest": 5}}, "structure": {"cell": {"a": 13.004, "b": 13.963, "c": 8.969, "beta": 115.54}, "sites": [["C", "4a", 0, 0.0485, 0], ["C", "4a", 0.0026, 0.1366, 0.7695], ["C", "4a", 0.0228, 0.2908, 0.2399], ["C", "4a", 0.1073, 0.1772, 0.8687], ["C", "4a", 0.106, 0.0883, 0.1043], ["C", "4a", 0.1516, 0.4208, 0.7222], ["C", "4a", 0.1581, 0.1528, 0.0357], ["C", "4a", 0.1713, 0.0769, 0.2782], ["C", "4a", 0.2135, 0.4243, 0.9094], ["C", "4a", 0.2685, 0.1312, 0.3415], ["C", "4a", 0.3313, 0.0793, 0.6377], ["C", "4a", 0.3503, 0.1403, 0.5129], ["C", "4a", 0.3914, 0.2077, 0.864], ["C", "4a", 0.4124, 0.1065, 0.8141], ["C", "4a", 0.4398, 0.2003, 0.5621], ["C", "4a", 0.449, 0.4271, 0.3343], ["C", "4a", 0.4762, 0.2743, 0.8348], ["H", "4a", 0.0462, 0.2035, 0.4512], ["H", "4a", 0.0509, 0.441, 0.2611], ["H", "4a", 0.0892, 0.379, 0.448], ["H", "4a", 0.1075, 0.2707, 0.254], ["H", "4a", 0.1464, 0.2277, 0.8169], ["H", "4a", 0.1452, 0.0314, 0.3534], ["H", "4a", 0.1529, 0.4133, 0.9629], ["H", "4a", 0.2503, 0.4954, 0.9494], ["H", "4a", 0.2439, 0.0881, 0.6234], ["H", "4a", 0.2802, 0.3702, 0.957], ["H", "4a", 0.304, 0.2308, 0.7899], ["H", "4a", 0.3409, 0.0033, 0.615], ["H", "4a", 0.3664, 0.4569, 0.2543], ["H", "4a", 0.4077, 0.2077, 0.9939], ["H", "4a", 0.4147, 0.0515, 0.9015], ["H", "4a", 0.4348, 0.338, 0.7639], ["H", "4a", 0.4529, 0.2467, 0.4748], ["H", "4a", 0.4615, 0.3443, 0.1399], ["H", "4a", 0.4583, 0.4999, 0.5507], ["O", "4a", 0.0778, 0.4847, 0.6507], ["O", "4a", 0.1758, 0.355, 0.6466], ["N", "4a", 0.0293, 0.3844, 0.3228], ["S", "4a", 0.2846, 0.1971, 0.1866]], "relaxed_in": "r²SCAN+rVV10", "starting_structure": "a measured one from the Crystallography Open Database"}, "ground_state": {"method": "r²SCAN+rVV10", "program": "our DFT code", "energy_above_hull_meV_per_atom": 142, "magnetic_order": "none"}, "run_times": {"this_property": ["Our DFT code, r²SCAN+rVV10 single point with density of states (80 atoms, 3×3×3 k-mesh, 7×7×7 k-mesh for the density of states): 5.5 min on 16 vCPUs (AMD EPYC)."]}}